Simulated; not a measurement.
{"formula": "TlAgCeF6", "space_group": "P-31c", "property": "Bader charges", "method": {"name": "r²SCAN, with Bader's analysis of the density", "program": "our DFT code", "known_error": "In our tests on over 100 crystals, our DFT code's and VASP's mean charges of an element differed by 0.01 e in the median, and by about 0.3 e at most, in perchlorates, where our DFT code's match a calculation with all the electrons."}, "notes": ["A Bader charge is not an oxidation state: in a salt it's usually smaller, and in an alloy it also counts how the atoms share the space.", "Our own script averages the atoms' charges, and gives any maximum of the density on a bond between two like atoms of a non-metal or metalloid to those atoms.", "The values leave out spin–orbit coupling.", "The remaining notes are on the crystal's structure and ground state.", "r²SCAN puts Cu's and Ag's filled d levels too high, so such a compound's gap is typically 1 to 2 eV too narrow, and can close.", "With spin–orbit coupling a gap in r²SCAN is usually too narrow, so it needn't be nearer the real one than the gap without."], "values": {"mean_charges_e": {"Tl": 0.93, "Ag": 0.81, "Ce": 2.61, "F": -0.73}, "mean_basin_volumes_Å3": {"Tl": 32.6, "Ag": 21.2, "Ce": 16.0, "F": 18.0}}, "structure": {"cell": {"a": 6.24, "c": 11.058}, "sites": [["Tl", "2b", 0, 0, 0], ["Ag", "2c", "1/3", "2/3", 0.25], ["Ce", "2d", "2/3", "1/3", 0.25], ["F", "12i", 0.0342, 0.3822, 0.6428]], "relaxed_in": "r²SCAN", "starting_structure": "a calculated one from the Alexandria database"}, "ground_state": {"method": "r²SCAN", "program": "our DFT code", "energy_above_hull_meV_per_atom": 91, "magnetic_order": "none"}, "notes_on_the_results": {"notes": ["The basins leave out 5% of the cell, where the density is under 0.001 electrons per bohr³."]}, "run_times": {"this_property": ["Our DFT code, r²SCAN single point with Bader charges (18 atoms, 144 k-points): 99 s on 4 vCPUs (Intel Xeon)."]}}